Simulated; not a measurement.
{"formula": "Cs2PuO4", "space_group": "I4/mmm", "property": "band gap", "method": {"name": "HSE06, without phonons or spin–orbit coupling", "program": "dft", "known_error": "We have no test on such magnets, and in our tests on four magnetic dioxides of actinides HSE06 missed the measured gap by 0.3 eV on average."}, "notes": ["Whether the gap is direct is judged in the zone of the magnetic cell, which is twice as large as the crystal's primitive cell and folds its bands.", "HSE06 with spin–orbit coupling isn't set up here for magnets.", "Spin–orbit coupling, which is left out, splits a partly filled f shell, and may change this gap markedly.", "The remaining notes are on the crystal's structure and ground state.", "A partly filled 5f shell has several states in r²SCAN, and a calculation can end in one that is up to 0.1 eV per atom above the lowest, with another gap and another ranking of the magnetic orders.", "r²SCAN puts the filled 5f levels of plutonium too high and the empty ones too low, so the real gap may be much wider than r²SCAN's, as it was by 1.5 to 2 eV in our tests of three dioxides.", "The ground state's two gaps alone don't show whether spin–orbit coupling has inverted the bands.", "r²SCAN can choose the wrong magnetic order, or give one to a crystal that really has none."], "caution": "The crystal's structure or ground state is in some doubt; see the notes after the results.", "structure": {"cell": {"a": 4.385, "c": 14.842}, "sites": [["Cs", "4e", 0, 0, 0.3473], ["Pu", "2a", 0, 0, 0], ["O", "4c", 0, 0.5, 0], ["O", "4e", 0, 0, 0.1263]], "relaxed_in": "r²SCAN", "starting_structure": "a calculated one from the Materials Project"}, "values": {"band_gap_eV": 2.53, "gap_type": "indirect", "least_direct_gap_eV": 2.71, "band_gap_with_spin_orbit_eV": null}, "ground_state": {"method": "r²SCAN", "program": "dft", "energy_above_hull_meV_per_atom": 0, "band_gap_eV": 0.6, "band_gap_with_spin_orbit_eV": 0.27, "magnetic_order": "antiferromagnetic"}, "notes_on_the_results": {"notes": ["The remaining notes are on the crystal's structure and ground state.", "The ground state's moments on plutonium are the spins alone, without the orbital moments that spin–orbit coupling brings. The real moments on plutonium, and their order, may be quite different, or they may vanish."]}, "run_times": {"this_property": ["HSE06 single point with band energies, 2 runs (14 atoms, 36 k-points, bands at 4 k-points, spin-polarised): 4.3 to 5.3 min each on 16 vCPUs (Intel Xeon).", "PBEsol+U single point, 2 runs (14 atoms, 15 k-points, spin-polarised): 10 to 14 s each on 4 vCPUs (Intel Xeon).", "PBEsol+U search for the lowest filling of the orbitals (14 atoms, 15 k-points, spin-polarised, light settings): 83 s on 4 vCPUs (Intel Xeon).", "Together these used 2.7 vCPU-hours."]}}